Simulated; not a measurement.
{"formula": "Zr3Ge", "space_group": "P4_2/n", "property": "phonon spectrum", "method": {"name": "harmonic phonons by finite displacements in r²SCAN", "program": "The DFT code for the forces and phonopy 4.13 for the interpolation, with our own scripts for the force constants and sums", "known_error": "In our tests on crystals that r²SCAN makes metals without moments, the entropy at 298 K was typically 2% from the measured one and at worst 13% too low (13 crystals), the highest optical frequency at Γ, without any longitudinal shift, typically 4% and at worst 14% (14), and the zone's boundary wasn't tested."}, "notes": ["The force constants are from frozen waves at 6 distinct wavevectors, on a superlattice that is at least 10 Å across.", "The electrons are smeared by 0.15 eV, which weakens any anomaly that comes from the Fermi surface.", "The sums over the modes are given whether or not the crystal survives to each temperature, and leave out anharmonicity, thermal expansion and the electrons' part.", "The k-points can move a metal's low modes far: in our tests a denser mesh raised one by half in one metal, and made a large imaginary one real in another.", "An instability that the Fermi surface causes between the calculated wavevectors could be missed, as could a weak one to a uniform strain.", "The Debye temperature is that of a Debye spectrum with the same mean frequency, and can lie far from the usual one, which rests on the sound waves.", "The dispersion's lines are in the reciprocal axes of the conventional cell, and run from Γ up to the wave that doubles the primitive cell. A point with * is interpolated, which is least sure for the lowest branches, and can make a real mode imaginary. Only the lowest and the highest modes are listed, and … stands for the rest."], "structure": {"origin_choice": 2, "cell": {"a": 11.108, "c": 5.475}, "sites": [["Zr", "8g", 0.0342, 0.5701, 0.2425], ["Zr", "8g", 0.1106, 0.2229, 0.0287], ["Zr", "8g", 0.1434, 0.6682, 0.7174], ["Ge", "8g", 0.0454, 0.2083, 0.5371]], "relaxed_in": "r²SCAN", "starting_structure": "a calculated one from the Materials Project"}, "values": {"has_imaginary_modes": false, "highest_frequency_cm-1": 244, "optical_frequencies_at_gamma_cm-1": [62, 67, 67, 81, 82, 85, 85, 88, 89, 89, 89, 89, 96, 97, 104, 107, 107, 109, 109, 112, 114, 114, 114, 114, 116, 116, 122, 124, 126, 128, 128, 129, 134, 134, 134, 135, 135, 135, 138, 139, 142, 142, 143, 147, 147, 152, 157, 158, 159, 160, 160, 160, 164, 165, 167, 167, 167, 168, 169, 169, 172, 175, 177, 177, 179, 179, 180, 183, 185, 206, 206, 206, 208, 212, 213, 215, 215, 225, 226, 227, 227, 227, 229, 231, 231, 231, 231, 237, 237, 240, 240, 241, 244], "frequencies_at_zone_boundary_cm-1": {"X": [40, 40, 45, 45, 72, 72, 77, 77, 81, 81, 85, 85, 88, 88, 92, 92, 99, 99, 104, 104, 108, 108, 111, 111, 115, 115, 116, 116, 118, 118, 125, 125, 128, 128, 130, 130, 133, 133, 135, 135, 142, 142, 146, 146, 148, 148, 150, 150, 154, 154, 156, 156, 158, 158, 160, 160, 163, 163, 167, 167, 169, 169, 172, 172, 174, 174, 175, 175, 180, 180, 190, 190, 203, 203, 208, 208, 212, 212, 215, 215, 226, 226, 227, 227, 229, 229, 231, 231, 232, 232, 236, 236, 239, 239, 243, 243], "M": [49, 49, 57, 57, 60, 60, 61, 61, 85, 85, 86, 86, 97, 97, 97, 97, 104, 104, 106, 106, 108, 108, 109, 109, 110, 110, 117, 117, 122, 122, 125, 125, 126, 126, 130, 130, 132, 132, 134, 134, 137, 137, 144, 144, 145, 145, 149, 149, 154, 154, 157, 157, 158, 158, 160, 160, 162, 162, 165, 165, 168, 168, 172, 172, 177, 177, 178, 178, 184, 184, 191, 191, 200, 200, 210, 210, 211, 211, 213, 213, 224, 224, 228, 228, 230, 230, 231, 231, 234, 234, 236, 236, 237, 237, 243, 243], "Z": [75, 75, 84, 84, 85, 85, 87, 87, 93, 93, 99, 99, 100, 100, 109, 109, 109, 109, 112, 112, 116, 116, 116, 116, 119, 119, 120, 120, 123, 123, 124, 124, 128, 128, 130, 130, 134, 134, 141, 141, 144, 144, 144, 144, 148, 148, 152, 152, 155, 155, 158, 158, 162, 162, 162, 162, 164, 164, 169, 169, 172, 172, 175, 175, 178, 178, 180, 180, 183, 183, 193, 193, 200, 200, 201, 201, 205, 205, 205, 205, 212, 212, 220, 220, 224, 224, 224, 224, 228, 228, 231, 231, 235, 235, 240, 240], "R": [76, 76, 79, 79, 85, 85, 91, 91, 96, 96, 100, 100, 101, 101, 105, 105, 107, 107, 109, 109, 111, 111, 115, 115, 118, 118, 120, 120, 124, 124, 127, 127, 132, 132, 134, 134, 138, 138, 141, 141, 143, 143, 148, 148, 150, 150, 153, 153, 155, 155, 158, 158, 161, 161, 163, 163, 164, 164, 167, 167, 168, 168, 173, 173, 174, 174, 179, 179, 184, 184, 189, 189, 200, 200, 205, 205, 207, 207, 208, 208, 210, 210, 220, 220, 223, 223, 224, 224, 227, 227, 232, 232, 234, 234, 240, 240], "A": [76, 76, 78, 82, 82, 87, 92, 92, 92, 92, 100, 101, 102, 102, 102, 105, 105, 111, 111, 112, 112, 114, 115, 116, 117, 119, 119, 119, 120, 120, 125, 130, 130, 133, 136, 136, 136, 138, 141, 141, 143, 145, 145, 151, 152, 155, 155, 156, 156, 159, 160, 160, 160, 161, 161, 161, 162, 165, 165, 167, 167, 169, 169, 175, 178, 178, 178, 179, 179, 181, 182, 184, 194, 204, 204, 204, 207, 208, 208, 209, 213, 217, 220, 220, 222, 223, 223, 227, 227, 230, 230, 230, 235, 235, 240, 241]}, "dispersion_cm-1": {"(ζ, 0, 0)": {"ζ = 0": [0, 0, 0, 62, 67, 67, 81, 82, 85, 85, 88, 89, 89, 89, 89, 96, 97, 104, 107, 107, 109, 109, 112, "…", 231, 237, 237, 240, 240, 241, 244], "ζ = 1/4*": [21, 23, 40, 58, 59, 68, 78, 81, 83, 83, 85, 87, 89, 92, 94, "…", 237, 238, 239, 242, 244], "ζ = 1/2": [40, 40, 45, 45, 72, 72, 77, 77, 81, 81, 85, 85, 88, 88, 92, 92, 99, 99, 104, 104, 108, 108, 111, 111, 115, 115, 116, 116, 118, 118, "…", 231, 231, 232, 232, 236, 236, 239, 239, 243, 243]}, "(ζ, ζ, 0)": {"ζ = 0": [0, 0, 0, 62, 67, 67, 81, 82, 85, 85, 88, 89, 89, 89, 89, 96, 97, 104, 107, 107, 109, 109, 112, "…", 231, 237, 237, 240, 240, 241, 244], "ζ = 1/4*": [29, 30, 56, 58, 61, 62, 70, 74, 82, 85, 87, 88, 88, 94, 96, "…", 237, 238, 239, 242, 243], "ζ = 1/2": [49, 49, 57, 57, 60, 60, 61, 61, 85, 85, 86, 86, 97, 97, 97, 97, 104, 104, 106, 106, 107, 107, 109, 109, 110, 110, 117, 117, 122, 122, "…", 231, 231, 234, 234, 236, 236, 237, 237, 243, 243]}, "(0, 0, ζ)": {"ζ = 0": [0, 0, 0, 62, 67, 67, 81, 82, 85, 85, 88, 89, 89, 89, 89, 96, 97, 104, 107, 107, 109, 109, 112, "…", 231, 237, 237, 240, 240, 241, 244], "ζ = 1/4*": [43, 43, 72, 74, 80, 80, 83, 86, 89, 91, 93, 93, 95, 99, 99, 104, 107, 107, 108, 109, "…", 231, 231, 234, 236, 239, 239, 240], "ζ = 1/2": [75, 75, 84, 84, 85, 85, 87, 87, 93, 93, 99, 99, 100, 100, 109, 109, 109, 109, 112, 112, 115, 115, 116, 116, 119, 119, 120, 120, 123, 123, "…", 224, 224, 228, 228, 231, 231, 235, 235, 240, 240]}}, "density_of_states": {"bin_width_cm-1": 20, "percent_of_modes": [0, 0, 1, 4, 9, 14, 13, 15, 15, 4, 10, 14, 1]}, "mean_frequency_cm-1": 154, "mean_frequency_by_element_cm-1": {"Zr": 145, "Ge": 181}, "debye_temperature_of_the_mean_frequency_K": 295, "widest_gap_cm-1": 0, "zero_point_energy_meV_per_atom": 28.6, "vibrational_free_energy_meV_per_atom": {"50 K": 28, "100 K": 25, "200 K": 5, "298 K": -26, "600 K": -163, "1000 K": -405}, "vibrational_entropy_J_per_K_mol_atoms": {"50 K": 3.0, "100 K": 11.4, "200 K": 25.2, "298 K": 34.5, "600 K": 51.5, "1000 K": 64.1}, "isochoric_heat_capacity_J_per_K_mol_atoms": {"50 K": 7.3, "100 K": 16.7, "200 K": 22.4, "298 K": 23.7, "600 K": 24.6, "1000 K": 24.8}, "isochoric_specific_heat_at_298_K_J_per_g_K": 0.274, "mean_on_site_force_constant_N_per_m": {"Zr": 124, "Ge": 153}, "rms_displacement_along_one_axis_at_298_K_Å": {"Zr": 0.077, "Ge": 0.073}, "rms_displacement_along_one_axis_at_0_K_Å": {"Zr": 0.038, "Ge": 0.038}, "rms_displacement_by_axis_at_298_K_Å": {"Zr": {"c": 0.08, "perpendicular to c": 0.075}, "Ge": {"c": 0.072, "perpendicular to c": 0.073}}}, "ground_state": {"method": "r²SCAN", "program": "dft", "energy_above_hull_meV_per_atom": 8, "magnetic_order": "none"}, "notes_on_the_results": {"notes": ["The zone's boundary is listed only where a wave doubles the cell. The softest mode there has 81% of its kinetic energy on Zr and 19% on Ge, and moves the atoms mostly along c. Zr moves furthest.", "The spectrum has no gap wider than 6 cm⁻¹."]}, "run_times": {"this_property": ["r²SCAN single point, 112 runs: from 22 s (32 atoms, 64 k-points) to 6.7 min (64 atoms, 32 k-points) on 16 vCPUs, summing to 3.7 h.", "phonopy, phonon spectrum and thermal properties from given force constants (32 atoms): 2 s on 4 vCPUs (Intel Xeon).", "phonopy, phonon density of states from given force constants (32 atoms): 1 s on 4 vCPUs (Intel Xeon).", "phonopy, phonon dispersion from given force constants (32 atoms): 1 s on 4 vCPUs (Intel Xeon).", "Together these used 59 vCPU-hours."]}}